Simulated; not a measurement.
{"material": "amorphous Lu₀.₆Hf₀.₄O₁.₂₄N₀.₃₁ on Ge₇Sn", "family": "amorphous insulators on silicon, germanium and other cubic channels", "design": {"channel": "Ge7Sn", "host": "Lu", "guest": "Hf", "share": 0.4, "nitrogen": 0.2}, "what": "one cell of amorphous Lu₀.₆Hf₀.₄O₁.₂₄N₀.₃₁", "formula": "Hf16Lu24N12O50", "method": "Quenched from the melt with the learned potential PET-MAD, which also gave the vibrations, and relaxed with its cell in r²SCAN (our DFT code). The gap with vibrations is from one snapshot, so its difference from the gap at rest is noisy. A gap is at Γ. It passes over one filled level for every 20 anions, and up to as many empty ones that are spread over fewer than ten atoms. The optical permittivity is from r²SCAN in VASP.", "check_against_measurements": {"summary": "This method failed its check, against internal photoemission from one group on 12 channels and photoemission from seven groups on silicon. Between channels, a change in the insulator's conduction edge over the channel's valence edge was 0.68 eV off (root mean square), where 0.5 was allowed and predicting no change gives 0.70. A change of insulator was 0.69 eV off for electrons, against 0.64, and 0.87 for holes, against 0.92. Without silica, both were about twice as far off as predicting no change. Against internal photoemission, the conduction edges of insulators other than silica lay 0.5 eV too low on silicon, on average, and 0.5 eV too high on germanium. Barriers for holes were 0.7 eV too high on average, and Al₂O₃'s and HfO₂'s on silicon 0.9 to 2.3 eV too high. Nine of the alloy channels weren't compared, SiGe among them. The channel's gap, which the barrier for electrons subtracts, is unchecked, as are the density, the permittivity and the bonds.", "properties": {}}, "caveats": ["By our own rule, a cell is partly crystallised if its cations' strongest Bragg peak is over half a perfect crystal's. Glassy ones have 0.15 to 0.4 of it, and some lie between.", "The hybrid's gaps of these glasses can miss those of real films by about 2 eV either way. Silica's is 9.9 eV against a measured 8.9 (Afanas'ev and Stesmans, 2000)."], "quench_ps": 13.8, "partly_crystallised": false, "density_g_cm3": 9.562, "optical_permittivity_zz": 4.357, "gap_ev": {"r2scan": 3.287, "hse06": 4.087, "dielectric_dependent_pbe0": 4.659, "dielectric_dependent_pbe0_with_vibrations": 4.604}, "cations": {"Hf": {"anions_around": 5.812, "median_bond_angstrom": 2.099}, "Lu": {"anions_around": 6.208, "median_bond_angstrom": 2.24}}, "largest_force_left_ev_angstrom": 0.042, "structure_from_learned_potential": {"lattice_angstrom": [[11.143, 0.0, 0.0], [0.0, 11.143, 0.0], [0.0, 0.0, 11.143]], "sites_fractional": [["Hf", 0.11, 0.4098, 0.2566], ["Hf", 0.2697, 0.6368, 0.3365], ["O", 0.1223, 0.9598, 0.6717], ["Lu", 0.7963, 0.5011, 0.3804], ["Lu", 0.6573, 0.7899, 0.8395], ["O", 0.2324, 0.108, 0.3555], ["O", 0.8792, 0.8582, 0.1336], ["Lu", 0.8146, 0.8783, 0.3381], ["O", 0.3895, 0.7654, 0.2854], ["O", 0.9427, 0.2954, 0.9726], ["Hf", 0.3819, 0.1853, 0.4627], ["N", 0.1679, 0.2418, 0.1401], ["O", 0.0148, 0.5237, 0.1536], ["Lu", 0.5002, 0.0407, 0.7851], ["Lu", 0.0642, 0.8946, 0.1695], ["Hf", 0.9247, 0.3098, 0.592], ["Lu", 0.8105, 0.66, 0.1075], ["Lu", 0.334, 0.1249, 0.1818], ["O", 0.8978, 0.5786, 0.5225], ["N", 0.9022, 0.8356, 0.5144], ["Hf", 0.1987, 0.3823, 0.5435], ["O", 0.632, 0.7469, 0.1633], ["O", 0.8832, 0.5347, 0.9319], ["O", 0.5806, 0.4007, 0.6835], ["N", 0.8458, 0.3902, 0.7395], ["Lu", 0.2794, 0.3593, 0.0055], ["O", 0.0917, 0.7852, 0.0056], ["N", 0.4957, 0.1356, 0.6117], ["Hf", 0.57, 0.9066, 0.0933], ["O", 0.1463, 0.5025, 0.9304], ["Lu", 0.6511, 0.2535, 0.5617], ["Lu", 0.2793, 0.5873, 0.8058], ["N", 0.4878, 0.8255, 0.9556], ["Lu", 0.7909, 0.0421, 0.7762], ["Lu", 0.4959, 0.6259, 0.032], ["O", 0.3308, 0.9461, 0.7809], ["O", 0.6258, 0.9263, 0.691], ["O", 0.1325, 0.7282, 0.2442], ["N", 0.7305, 0.1995, 0.1206], ["Lu", 0.0259, 0.8673, 0.8373], ["Lu", 0.4154, 0.3192, 0.7327], ["O", 0.0584, 0.2824, 0.4472], ["O", 0.3912, 0.1907, 0.8747], ["O", 0.5187, 0.54, 0.2004], ["Lu", 0.2927, 0.8664, 0.9641], ["O", 0.7971, 0.3363, 0.4705], ["O", 0.6598, 0.6338, 0.718], ["O", 0.4986, 0.0733, 0.0931], ["O", 0.6985, 0.9433, 0.9715], ["O", 0.692, 0.0847, 0.4497], ["Hf", 0.1474, 0.6224, 0.0758], ["O", 0.9501, 0.3105, 0.2392], ["Hf", 0.8243, 0.3523, 0.1003], ["Lu", 0.9863, 0.9985, 0.5431], ["O", 0.3062, 0.6724, 0.9873], ["O", 0.8433, 0.8407, 0.7865], ["Lu", 0.5729, 0.2336, 0.9954], ["O", 0.647, 0.8246, 0.4428], ["N", 0.2696, 0.2317, 0.6114], ["Hf", 0.9946, 0.4152, 0.847], ["O", 0.856, 0.6892, 0.3058], ["O", 0.3862, 0.9099, 0.534], ["O", 0.325, 0.4719, 0.6475], ["O", 0.6512, 0.5845, 0.468], ["O", 0.7633, 0.4934, 0.1904], ["O", 0.1619, 0.7403, 0.771], ["O", 0.2604, 0.9486, 0.1503], ["Hf", 0.8164, 0.0331, 0.0805], ["Lu", 0.7693, 0.7139, 0.5762], ["Lu", 0.5059, 0.5622, 0.5998], ["Lu", 0.3007, 0.9183, 0.3604], ["O", 0.9182, 0.048, 0.9207], ["N", 0.884, 0.1401, 0.6363], ["O", 0.6736, 0.6359, 0.9549], ["O", 0.2068, 0.7604, 0.4758], ["N", 0.5279, 0.2962, 0.399], ["O", 0.1311, 0.5234, 0.4057], ["O", 0.4065, 0.4583, 0.8937], ["O", 0.6808, 0.3874, 0.9689], ["O", 0.7001, 0.9811, 0.2175], ["Hf", 0.0589, 0.1565, 0.3015], ["Hf", 0.7246, 0.4906, 0.8296], ["Hf", 0.2702, 0.8265, 0.6468], ["Lu", 0.2201, 0.1095, 0.7612], ["N", 0.01, 0.9882, 0.3477], ["O", 0.074, 0.4077, 0.6725], ["O", 0.4275, 0.301, 0.1334], ["O", 0.3923, 0.6983, 0.6884], ["N", 0.4584, 0.0452, 0.3502], ["O", 0.6459, 0.1502, 0.8393], ["Hf", 0.0651, 0.1608, 0.9961], ["Hf", 0.4331, 0.4086, 0.2853], ["N", 0.2593, 0.5102, 0.187], ["O", 0.4126, 0.5578, 0.4171], ["Hf", 0.5608, 0.9751, 0.512], ["Lu", 0.0115, 0.6982, 0.4315], ["Lu", 0.6199, 0.1454, 0.2842], ["Lu", 0.559, 0.6838, 0.3276], ["O", 0.1513, 0.0155, 0.9259], ["O", 0.1521, 0.2657, 0.8716], ["O", 0.9856, 0.0811, 0.1405], ["O", 0.2847, 0.3387, 0.3763]]}, "structure_after_r2scan": {"lattice_angstrom": [[11.352, 0.174, -0.299], [0.174, 11.243, -0.326], [-0.299, -0.326, 10.936]], "sites_fractional": [["Hf", 0.1087, 0.4163, 0.2411], ["Hf", 0.2624, 0.6417, 0.3459], ["O", 0.1291, 0.9584, 0.6669], ["Lu", 0.7962, 0.5053, 0.389], ["Lu", 0.6225, 0.7827, 0.8405], ["O", 0.2534, 0.1268, 0.3424], ["O", 0.8809, 0.8558, 0.1415], ["Lu", 0.7876, 0.8485, 0.323], ["O", 0.3739, 0.7653, 0.2995], ["O", 0.9363, 0.2958, 0.9702], ["Hf", 0.387, 0.1981, 0.4602], ["N", 0.168, 0.2421, 0.1357], ["O", 0.0156, 0.5245, 0.1319], ["Lu", 0.4997, 0.0515, 0.7755], ["Lu", 0.0631, 0.893, 0.1707], ["Hf", 0.925, 0.2969, 0.5898], ["Lu", 0.8156, 0.6412, 0.1017], ["Lu", 0.34, 0.1189, 0.1702], ["O", 0.8974, 0.5975, 0.5348], ["N", 0.8976, 0.846, 0.493], ["Hf", 0.19, 0.3795, 0.5467], ["O", 0.6427, 0.7541, 0.1895], ["O", 0.879, 0.5419, 0.924], ["O", 0.5806, 0.4089, 0.693], ["N", 0.8409, 0.3825, 0.7348], ["Lu", 0.2766, 0.3547, 0.9997], ["O", 0.0869, 0.7851, 0.9984], ["N", 0.5055, 0.1505, 0.613], ["Hf", 0.572, 0.9014, 0.1005], ["O", 0.1469, 0.5044, 0.916], ["Lu", 0.6556, 0.2629, 0.5652], ["Lu", 0.2765, 0.59, 0.8041], ["N", 0.4803, 0.8085, 0.9698], ["Lu", 0.7881, 0.0319, 0.762], ["Lu", 0.4889, 0.608, 0.0276], ["O", 0.3396, 0.9565, 0.7913], ["O", 0.6207, 0.9225, 0.6923], ["O", 0.1292, 0.7266, 0.242], ["N", 0.7315, 0.1953, 0.1259], ["Lu", 0.0293, 0.8743, 0.8304], ["Lu", 0.4189, 0.3266, 0.733], ["O", 0.0585, 0.2633, 0.4593], ["O", 0.3888, 0.2054, 0.8736], ["O", 0.5135, 0.5356, 0.2009], ["Lu", 0.289, 0.8604, 0.9605], ["O", 0.7964, 0.3334, 0.465], ["O", 0.6655, 0.6336, 0.7149], ["O", 0.5063, 0.0711, 0.0904], ["O", 0.695, 0.9167, 0.9768], ["O", 0.6873, 0.0882, 0.4585], ["Hf", 0.1472, 0.6248, 0.0704], ["O", 0.9576, 0.317, 0.2407], ["Hf", 0.8232, 0.3408, 0.1044], ["Lu", 0.9957, 0.9978, 0.5307], ["O", 0.3021, 0.67, 0.9955], ["O", 0.8514, 0.8403, 0.7603], ["Lu", 0.5746, 0.2359, 0.0008], ["O", 0.6412, 0.8258, 0.4471], ["N", 0.2752, 0.2352, 0.6129], ["Hf", 0.9886, 0.4132, 0.8489], ["O", 0.8658, 0.6706, 0.2991], ["O", 0.3833, 0.9244, 0.5399], ["O", 0.3215, 0.4752, 0.6449], ["O", 0.6479, 0.5869, 0.4663], ["O", 0.7638, 0.4874, 0.1895], ["O", 0.1858, 0.7594, 0.7818], ["O", 0.2591, 0.9478, 0.1447], ["Hf", 0.8142, 0.0236, 0.0794], ["Lu", 0.7781, 0.7403, 0.5941], ["Lu", 0.5116, 0.5638, 0.5992], ["Lu", 0.2864, 0.9312, 0.3612], ["O", 0.9107, 0.035, 0.9204], ["N", 0.8916, 0.1332, 0.6377], ["O", 0.6627, 0.6295, 0.9567], ["O", 0.204, 0.7555, 0.4882], ["N", 0.5252, 0.3028, 0.4021], ["O", 0.1242, 0.5217, 0.4026], ["O", 0.4038, 0.4627, 0.9], ["O", 0.6828, 0.3807, 0.9624], ["O", 0.7063, 0.9872, 0.2193], ["Hf", 0.0793, 0.1598, 0.3013], ["Hf", 0.7204, 0.4868, 0.8251], ["Hf", 0.2837, 0.833, 0.6499], ["Lu", 0.2193, 0.1152, 0.7607], ["N", 0.0788, 0.9898, 0.3547], ["O", 0.0675, 0.4019, 0.6752], ["O", 0.4238, 0.2972, 0.1323], ["O", 0.4054, 0.702, 0.698], ["N", 0.4622, 0.0455, 0.3466], ["O", 0.6504, 0.1332, 0.8552], ["Hf", 0.0564, 0.1589, 0.9961], ["Hf", 0.4254, 0.4134, 0.2863], ["N", 0.2567, 0.507, 0.1836], ["O", 0.4113, 0.5631, 0.4187], ["Hf", 0.558, 0.9826, 0.5033], ["Lu", 0.0081, 0.6964, 0.4342], ["Lu", 0.6204, 0.149, 0.2868], ["Lu", 0.5454, 0.6847, 0.3323], ["O", 0.1478, 0.0189, 0.9193], ["O", 0.1383, 0.2605, 0.8741], ["O", 0.984, 0.0796, 0.1445], ["O", 0.2845, 0.3489, 0.3829]]}, "run_times": ["r²SCAN and HSE06 on the channel's crystal in our DFT code (8 atoms): 55 s on 16 vCPUs (Intel Xeon).", "melt, quench and vibrations of the glass with PET-MAD, 6 runs (102 atoms): 1,607 to 2,399 s each on 4 vCPUs (AMD EPYC).", "r²SCAN relaxation of the glass in our DFT code, 6 runs (102 atoms): 269 to 1,054 s each on 16 vCPUs (AMD EPYC).", "levels of the glass in our DFT code, once with HSE06 and twice with dielectric-dependent PBE0, 6 runs (102 atoms): 591 to 1,248 s each on 16 vCPUs (AMD EPYC, Intel Xeon).", "melt and quench of the insulator on the channel with PET-MAD, 10 runs (235 atoms): 944 to 1,644 s each on 16 vCPUs (AMD EPYC).", "r²SCAN relaxation of the stack in our DFT code, 10 runs (235 atoms): 434 to 1,047 s each on 16 vCPUs (AMD EPYC, Intel Xeon)."]}